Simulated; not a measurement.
{"formula": "Cr2B", "space_group": "Pnma", "property": "electric field gradients and quadrupole couplings", "method": {"name": "r²SCAN", "program": "dft", "known_error": "In our tests on 74 crystals, none a known magnet or with a U, 83 quadrupole couplings lay typically 10% from the measured ones, but small ones can be far off, and in four salts with nearly degenerate d orbitals Fe's Mössbauer splittings were mostly 1.6 to 3 times too large."}, "notes": ["The gradients are for atoms at rest. Vzz is the tensor's principal value of largest size. A coupling is the size of eQVzz/h, for the isotope's tabulated quadrupole moment Q (Stone, IAEA, INDC(NDS)-0833, 2021). A site's number counts its element's sites in the structure's order.", "The gradients are those of the magnetic state, whose order, uneven filling of the orbitals or slight distortion can give a site a gradient or an asymmetry that the structure's symmetry forbids. Where it makes a site's atoms differ, the largest is given. An NQR line leaves out the hyperfine field of that order, which would split it.", "The remaining notes are on the crystal's structure and ground state.", "r²SCAN puts the magnetic metals Cr, Fe and Co too low in energy beside many of their compounds, so one that has been made can seem unstable, most of all where that element is among its competing phases.", "r²SCAN can give a metal moments that are too large, or that the real one lacks, and can choose the wrong order."], "caution": "Some of these results are doubtful; see the notes after them.", "values": {"sites": {"Cr1": {"Vzz_1e21_V_per_m2": 1.4, "asymmetry": 0.78, "isotope": "53Cr", "quadrupole_coupling_size_MHz": 5.08, "highest_NQR_line_MHz": 2.78}, "Cr2": {"Vzz_1e21_V_per_m2": 1.54, "asymmetry": 0.92, "isotope": "53Cr", "quadrupole_coupling_size_MHz": 5.58, "highest_NQR_line_MHz": 3.16}, "B": {"Vzz_1e21_V_per_m2": -0.47, "asymmetry": 0.5, "Vzz_axis": "at 46° to its shortest bond (to Cr)", "isotope": "11B", "quadrupole_coupling_size_MHz": 0.462, "highest_NQR_line_MHz": 0.241}}}, "structure": {"cell": {"a": 5.698, "b": 2.885, "c": 6.949}, "sites": [["Cr", "4c", 0.029, 0.25, 0.1692], ["Cr", "4c", 0.1426, 0.25, 0.5591], ["B", "4c", 0.2595, 0.25, 0.855]], "relaxed_in": "r²SCAN", "starting_structure": "a calculated one from the Alexandria database"}, "ground_state": {"method": "r²SCAN", "program": "dft", "energy_above_hull_meV_per_atom": 135, "magnetic_order": "antiferromagnetic"}, "notes_on_the_results": {"notes": ["By Löwdin's projections, B's p orbital along the axis of Vzz holds 0.96 electrons, and the two across it 0.89 each on average. These counts move charge from anions to cations, so they compare only between sites with like neighbours, and to about 0.03 electron. In our tests an imbalance of under 0.2 electron followed the gradient poorly.", "At Cr1 and Cr2, a coarser mesh of k-points may change the gradient by up to a quarter, or by 0.04 × 10²¹ V/m² where it is small.", "Where the asymmetry is near 1, Vzz's sign and axis say little.", "The remaining notes are on the crystal's structure and ground state.", "Another structure of this formula, one from the Materials Project in space group Fddd, lies 76 meV per atom below the crystal."]}, "run_times": {"this_property": ["r²SCAN single point with electric field gradients, 2 runs (12 atoms, spin-polarised): 2.0 min (720 k-points) and 4.4 min (1,666 k-points) on 16 vCPUs (Intel Xeon).", "r²SCAN single point (12 atoms, 720 k-points, spin-polarised): 1.8 min on 16 vCPUs (AMD EPYC).", "Together these used 2.2 vCPU-hours."]}}